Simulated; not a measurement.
{"material": "Hf0.5Zr0.5O2 with Ca on 3.12% of the cation sites and compensating vacancies on 1.56% of the O sites, as a (001) film at 0% biaxial strain", "series": ["Hf0.5Zr0.5O2 with 1 X on cation sites and 1 anion vacancy, in a cell of 32 formula units, as a (001) film at 0% strain: the element X changes", "Fluorite oxides with 1 Ca on cation sites and 1 anion vacancy, in a cell of 32 formula units, as a (001) film at 0% strain: the host changes", "Hf0.5Zr0.5O2 with n Ca on cation sites and n anion vacancies, in a cell of 32 formula units, as a (001) film at 0% strain: the number n changes", "Hf0.5Zr0.5O2 with 1 Ca on cation sites and 1 anion vacancy, in a cell of 32 formula units, as a (001) film: the strain changes"], "method": "Plane-wave PAW DFT in our DFT code, with static nuclei, in a neutral periodic cell of 32 formula units, Zr16Hf15CaO63. Structures were searched with the learned potential PET-MAD, which also proposed the steps, and relaxed on r²SCAN+rVV10's forces at the k-point (¼, ¼, ¼). Values in r²SCAN, PBEsol and LDA are each relaxed again in that functional, on its own lattice, and HSE06's are single points on the r²SCAN+rVV10 structures. Energies, gaps and charges are taken on four k-points that include Γ, after a search for lower electronic states, which also tries spin in the main method, and in the others if the gap is narrow. A gap is between the last filled and the first empty level there, a defect's included. The smooth cutoff is centred at 570 eV, or 510 eV in HSE06. The film is a bulk cell with no surfaces, whose plane is held at this strain from the same composition's stress-free polar phase (positive is tensile). It can stretch and shear out of that plane. The polar phase's long axis is a, its polar and spacer layers alternate along b, and its polar axis is c. Space groups are those of the pure oxides. The starting state was tested for a plateau by relaxing its atoms further, towards 0.001 eV/Å, and then its cell if they moved, and any fall of over 0.5 meV per formula unit was kept. The reversed states and any minimum on a route weren't tested so. The cations are in one fixed quasi-random arrangement. Coordinations are Hoppe's effective ones, with their weighted bond lengths. The dopants' and vacancies' sites aren't searched again in the reversed state, so it can differ in energy. Uniform reversal is a climbing elastic band on which the rows of anions along c are held in step, as is the ions' net shift along a and b. The atoms are otherwise free. A barrier is its top over the starting state. That top wasn't tested for a second unstable direction, so a lower way may lie beside it. The polarisation is half the charge that a reversal moves along c, by Berry phases. Those phases, and the images' and the reversed state's energies, are at (¼, ¼, ¼). The steepest slope is the field along c at which the band's own path would run downhill throughout. Nothing is relaxed in a field, so it only estimates the intrinsic coercive field. Real films switch by nuclei and moving walls, at lower fields. The free path holds no atoms, and its barrier depends on the cell's size. It was searched with PET-MAD, on which its way between the saddles rests. The other methods have only the saddle that is highest in the main one.", "known_errors": ["The checks against measurements give mean differences, for r²SCAN+rVV10 unless another method is named. Our marks were set beforehand. A value's is in brackets, and changes between compositions or stresses have to be within 50% of their size, with 80% going the right way.", "The polarisation by the tetragonal route, against spontaneous ones inferred from Y-doped HfO2 films: 12% off on 3 values (mark 20%). This met our marks.", "That polarisation, against √3 times the remanent one of (111) HfO2 films with Ce, Y or Zr: 2.1 times as large on 5 values (mark 20%); the changes are 46% off; 2 of 2 go the right way. This missed our marks. A remanent value counts only the part of a film that is polar and switches.", "The steepest slope of a uniform reversal's energy against its polarisation, on the route where it's least, against the coercive fields along c of (111) HfO2 films with Ce, Y or Zr: 7.7 times as large on 5 values (mark 50%). This missed our marks. Films switch by nuclei and moving walls.", "Barriers have no measured values. Other dopants weren't checked, nor the effects of vacancies or strain.", "VASP's r²SCAN+rVV10 differs by 4% on 22 barriers (of 74 meV per formula unit on average).", "In undoped crystals, on 24 barriers (of 106 meV per formula unit on average), the differences from the RPA are 5% for r²SCAN+rVV10, 7% for r²SCAN, 5% for PBEsol, 9% for LDA and 12% for HSE06.", "The free path is searched twice, the second time harder, and the lower sound one is kept. ", "Our DFT code warns that the Berry phases' mesh is coarse, but 2×2×4 k-points changed 15 polarisations by 0.3% at most.", "Another quasi-random arrangement of the dopants changed 48 uniform barriers by 11% on average, and 37 meV per formula unit at most."], "starting_state": {"r²SCAN+rVV10": {"a_b_c_A": [5.253, 5.045, 5.084], "angles_deg": [89.9, 90.1, 90.0], "volume_per_cation_site_A3": 33.68, "by_element": {"Ca": {"coordination": 6.0, "bond_A": 2.298, "bader_charge_e": 1.58}, "Hf": {"coordination": 6.7, "bond_A": 2.129, "bader_charge_e": 2.73}, "Zr": {"coordination": 6.6, "bond_A": 2.143, "bader_charge_e": 2.69}, "O": {"coordination": 3.4, "bond_A": 2.137, "bader_charge_e": -1.36}}, "mean_anion_shifts_from_fluorite_A": {"tetragonal_along_a": 0.343, "polar_along_c": 0.274, "antipolar_along_c": 0.271}, "mean_stress_in_the_plane_GPa": 0.0}, "gap_eV": {"r²SCAN+rVV10": 3.96, "HSE06": 5.11}}, "uniform_reversal": {"by the tetragonal structure": {"motion": "The threefold oxygens go back through their fluorite sites, and the same layers end polar.", "barrier_meV_per_formula_unit": {"r²SCAN+rVV10": 49.6, "r²SCAN": 49.7, "PBEsol": 48.0, "LDA": 45.3, "HSE06": 47.5}, "polarisation_uC_per_cm2": {"r²SCAN+rVV10": 48.9, "r²SCAN": 47.2, "PBEsol": 49.6, "LDA": 51.3}, "steepest_slope_as_a_field_there_and_back_MV_per_cm": {"r²SCAN+rVV10": [10.5, 8.5], "r²SCAN": [10.4, 8.6], "PBEsol": [10.3, 8.3], "LDA": [9.7, 8.2]}, "reversed_state's_energy_meV_per_formula_unit": {"r²SCAN+rVV10": 17.3, "r²SCAN": 16.6, "PBEsol": 15.7, "LDA": 16.2}, "r²SCAN+rVV10": {"tetragonal_minimum": "yes", "anions'_mean_travel_against_the_cations_A": 0.531, "effective_charge_of_an_anion_over_that_travel_e": -1.97, "images": {"charge_switched_uC_per_cm2": [0.0, 6.2, 12.7, 19.8, 27.3, 33.8, 46.6, 58.3, 68.5, 76.8, 84.4, 91.3, 97.7], "energy_meV_per_formula_unit": [0.0, 6.0, 19.7, 33.7, 42.5, 44.5, 42.0, 45.8, 49.4, 45.7, 34.9, 22.9, 17.3], "largest_force_left_eV_per_A": 0.03}}, "top": {"r²SCAN+rVV10": {"a_b_c_A": [5.253, 5.045, 5.087], "angles_deg": [90.8, 90.0, 90.0], "volume_per_cation_site_A3": 33.7, "by_element": {"Ca": {"coordination": 6.5, "bond_A": 2.31, "bader_charge_e": 1.58}, "Hf": {"coordination": 6.2, "bond_A": 2.117, "bader_charge_e": 2.73}, "Zr": {"coordination": 6.4, "bond_A": 2.14, "bader_charge_e": 2.69}, "O": {"coordination": 3.2, "bond_A": 2.132, "bader_charge_e": -1.36}}, "mean_anion_shifts_from_fluorite_A": {"tetragonal_along_a": 0.292, "polar_along_c": -0.091, "antipolar_along_c": -0.079}, "mean_stress_in_the_plane_GPa": -0.2}, "gap_eV": {"r²SCAN+rVV10": 4.4, "HSE06": 5.54}}}, "with the layers changing roles": {"motion": "The spacer layers turn polar as the polar ones turn into spacers. Halfway is the Pbcn structure, or the tetragonal one where the antipolar shift vanishes.", "barrier_meV_per_formula_unit": {"r²SCAN+rVV10": 55.2, "PBEsol": 53.3, "LDA": 52.4, "HSE06": 52.5}, "polarisation_uC_per_cm2": {"r²SCAN+rVV10": 49.6, "r²SCAN": 47.7, "PBEsol": 50.0, "LDA": 52.0}, "steepest_slope_as_a_field_there_and_back_MV_per_cm": {"r²SCAN+rVV10": [10.5, 10.1], "PBEsol": [10.4, 9.7], "LDA": [9.8, 9.6]}, "reversed_state's_energy_meV_per_formula_unit": {"r²SCAN+rVV10": 17.1, "r²SCAN": 16.1, "PBEsol": 17.4, "LDA": 19.4}, "no_field": "In r²SCAN the band takes another way, or is too irregular for one.", "antipolar_shift_near_halfway_A": {"r²SCAN+rVV10": 0.02, "r²SCAN": 0.15, "PBEsol": 0.01, "LDA": 0.01}, "r²SCAN+rVV10": {"anions'_mean_travel_against_the_cations_A": 0.539, "effective_charge_of_an_anion_over_that_travel_e": -1.97, "images": {"charge_switched_uC_per_cm2": [0.0, 7.3, 13.4, 19.9, 27.3, 35.7, 47.5, 59.5, 69.6, 77.1, 84.2, 91.4, 99.1], "energy_meV_per_formula_unit": [0.0, 7.8, 20.7, 34.1, 43.9, 47.0, 45.5, 50.9, 55.1, 51.4, 40.4, 25.5, 17.1], "largest_force_left_eV_per_A": 0.03}}, "top": {"r²SCAN+rVV10": {"a_b_c_A": [5.253, 5.045, 5.09], "angles_deg": [90.3, 89.0, 90.0], "volume_per_cation_site_A3": 33.72, "by_element": {"Ca": {"coordination": 6.5, "bond_A": 2.314, "bader_charge_e": 1.58}, "Hf": {"coordination": 6.2, "bond_A": 2.116, "bader_charge_e": 2.73}, "Zr": {"coordination": 6.3, "bond_A": 2.136, "bader_charge_e": 2.69}, "O": {"coordination": 3.2, "bond_A": 2.13, "bader_charge_e": -1.36}}, "mean_anion_shifts_from_fluorite_A": {"tetragonal_along_a": 0.296, "polar_along_c": -0.096, "antipolar_along_c": 0.1}, "mean_stress_in_the_plane_GPa": -0.7}, "gap_eV": {"r²SCAN+rVV10": 4.32, "HSE06": 5.46}}}, "across the cation planes": {"motion": "The threefold oxygens go on through a plane of cations, by the Pbcm structure. That moves charge the opposite way to the other two routes.", "barrier_meV_per_formula_unit": {"r²SCAN+rVV10": 152.3, "r²SCAN": 164.2, "PBEsol": 154.6, "LDA": 152.2, "HSE06": 181.4}, "polarisation_uC_per_cm2": {"r²SCAN+rVV10": 66.0, "r²SCAN": 67.1, "PBEsol": 65.7, "LDA": 65.8}, "steepest_slope_as_a_field_there_and_back_MV_per_cm": {"r²SCAN+rVV10": [16.9, 16.9], "r²SCAN": [17.7, 17.7], "PBEsol": [17.2, 17.3], "LDA": [17.7, 17.9]}, "reversed_state's_energy_meV_per_formula_unit": {"r²SCAN+rVV10": 0.8, "r²SCAN": 0.8, "PBEsol": 0.7, "LDA": 0.5}, "r²SCAN+rVV10": {"anions'_mean_travel_against_the_cations_A": 0.701, "effective_charge_of_an_anion_over_that_travel_e": -2.01, "images": {"charge_switched_uC_per_cm2": [0.0, 7.5, 16.8, 29.9, 46.7, 66.2, 85.3, 102.0, 115.0, 124.5, 132.0], "energy_meV_per_formula_unit": [0.0, 7.9, 34.2, 80.1, 129.3, 152.0, 129.8, 81.5, 35.7, 8.8, 0.8], "largest_force_left_eV_per_A": 0.04}}, "top": {"r²SCAN+rVV10": {"a_b_c_A": [5.253, 5.045, 4.969], "volume_per_cation_site_A3": 32.92, "by_element": {"Ca": {"coordination": 5.2, "bond_A": 2.27, "bader_charge_e": 1.58}, "Hf": {"coordination": 6.2, "bond_A": 2.116, "bader_charge_e": 2.72}, "Zr": {"coordination": 6.0, "bond_A": 2.121, "bader_charge_e": 2.67}, "O": {"coordination": 3.1, "bond_A": 2.109, "bader_charge_e": -1.35}}, "mean_anion_shifts_from_fluorite_A": {"tetragonal_along_a": 0.355, "polar_along_c": 0.611, "antipolar_along_c": 0.611}, "mean_stress_in_the_plane_GPa": 0.2}, "gap_eV": {"r²SCAN+rVV10": 3.79, "HSE06": 4.88}}}}, "easiest_uniform_route": {"r²SCAN+rVV10": "by the tetragonal structure", "PBEsol": "by the tetragonal structure", "LDA": "by the tetragonal structure", "HSE06": "by the tetragonal structure"}, "lowest_free_path_found": {"search": "PET-MAD relaxed 14 paths, towards 3 reversed states. The one that was kept, by its r²SCAN+rVV10 top, began as the route across the cation planes, taken by single rows of oxygen. It has 8 high summits in PET-MAD, of which r²SCAN+rVV10 refined 1.", "barrier_meV_per_formula_unit": {"r²SCAN+rVV10": 37.3, "r²SCAN": 36.8, "PBEsol": 33.4, "LDA": 36.3, "HSE06": 38.5}, "PET-MAD": {"deepest_well_on_the_way_under_both_polar_states_meV_per_formula_unit": 12}, "r²SCAN+rVV10": {"barrier_eV_per_cell": 1.19, "barrier_over_the_lowest_uniform_one": 0.75, "rows_of_oxygen_at_the_top": {"under a fifth of the way": 5, "on their way": 3, "over four fifths of the way": 0}}, "top": {"r²SCAN+rVV10": {"a_b_c_A": [5.253, 5.045, 5.106], "angles_deg": [87.3, 90.0, 90.0], "volume_per_cation_site_A3": 33.79, "by_element": {"Ca": {"coordination": 6.0, "bond_A": 2.305, "bader_charge_e": 1.58}, "Hf": {"coordination": 6.6, "bond_A": 2.125, "bader_charge_e": 2.72}, "Zr": {"coordination": 6.6, "bond_A": 2.143, "bader_charge_e": 2.68}, "O": {"coordination": 3.4, "bond_A": 2.134, "bader_charge_e": -1.35}}, "mean_anion_shifts_from_fluorite_A": {"tetragonal_along_a": 0.33, "polar_along_c": 0.403, "antipolar_along_c": 0.403}, "mean_stress_in_the_plane_GPa": 0.5}, "gap_eV": {"r²SCAN+rVV10": 4.05, "HSE06": 5.18}}}, "changes": {"from": "Hf0.5Zr0.5O2 with Ca on 3.12% of the cation sites and compensating vacancies on 1.56% of the O sites, stress-free", "the barrier to uniform reversal by the tetragonal structure, in meV per formula unit": {"r²SCAN+rVV10": 1.2, "r²SCAN": 1.6, "PBEsol": 1.8, "LDA": 2.6, "HSE06": 1.4, "methods_agree_on_the_sign": "too close to tell"}, "the barrier to uniform reversal with the layers changing roles, in meV per formula unit": "Not compared, as the two cases' bands pass by different structures halfway.", "the barrier to uniform reversal across the cation planes, in meV per formula unit": {"r²SCAN+rVV10": 2.6, "r²SCAN": 2.6, "PBEsol": 2.5, "LDA": 2.5, "HSE06": 1.9, "methods_agree_on_the_sign": "too close to tell"}, "the barrier on the lowest free path found, in meV per formula unit": {"r²SCAN+rVV10": -5.6, "r²SCAN": -6.6, "PBEsol": -7.6, "LDA": 0.5, "HSE06": -3.0, "methods_agree_on_the_sign": "too close to tell", "note": "The two paths lead to different reversed states, by different routes, which the methods can rank differently."}, "the polarisation that reverses by the tetragonal structure, in μC/cm²": {"r²SCAN+rVV10": 0.2, "r²SCAN": 0.0, "PBEsol": 0.1, "LDA": -0.1, "methods_agree_on_the_sign": "too close to tell"}, "the polarisation that reverses across the cation planes, in μC/cm²": {"r²SCAN+rVV10": -0.1, "r²SCAN": 0.0, "PBEsol": 0.0, "LDA": 0.0, "methods_agree_on_the_sign": "too close to tell"}}, "r²SCAN+rVV10_structure_at_the_top_by_the_tetragonal_structure": {"cell_A": [[10.506, 0.0, 0.0], [0.0, 10.09, 0.0], [-0.005, -0.133, 10.173]], "fractional_positions": {"Ca": "0.9981 0.0053 0.0229", "Hf": "0.9958 0.0050 0.5251; 0.0075 0.2469 0.7745; 0.9951 0.4921 0.5138; 0.0085 0.7508 0.2737; 0.2412 0.2494 0.5255; 0.2467 0.7543 0.5243; 0.5029 0.2478 0.2752; 0.5106 0.2554 0.7755; 0.4904 0.5085 0.0319; 0.4907 0.5040 0.5238; 0.5082 0.7461 0.2823; 0.7424 0.0138 0.7634; 0.7424 0.2408 0.0251; 0.7458 0.2506 0.5166; 0.7391 0.7426 0.0333", "Zr": "0.0053 0.2412 0.2682; 0.9946 0.5065 0.0252; 0.0178 0.7351 0.7586; 0.2514 0.0013 0.2697; 0.2568 0.0100 0.7787; 0.2422 0.2491 0.0232; 0.2524 0.5053 0.2765; 0.2625 0.5075 0.7803; 0.2384 0.7521 0.0268; 0.4939 0.0057 0.0271; 0.4896 0.0085 0.5249; 0.5161 0.7499 0.7772; 0.7523 0.9998 0.2685; 0.7535 0.4988 0.2732; 0.7598 0.5042 0.7728; 0.7545 0.7516 0.5256", "O": "0.1477 0.1265 0.1507; 0.0984 0.1177 0.3964; 0.1467 0.1136 0.6407; 0.1143 0.1290 0.8882; 0.0855 0.3654 0.1308; 0.1547 0.3688 0.3857; 0.0863 0.3575 0.6277; 0.1641 0.3694 0.8799; 0.1440 0.6166 0.1456; 0.1005 0.6202 0.3972; 0.1536 0.6205 0.6482; 0.1096 0.6190 0.8968; 0.1031 0.8614 0.1439; 0.1606 0.8652 0.3832; 0.0929 0.8595 0.6222; 0.1472 0.8675 0.8775; 0.3947 0.1383 0.1466; 0.3487 0.1340 0.3967; 0.3955 0.1426 0.6475; 0.3590 0.1383 0.8979; 0.3366 0.3963 0.1269; 0.4069 0.3885 0.3793; 0.3367 0.3945 0.6266; 0.4169 0.3954 0.8795; 0.3937 0.6409 0.1503; 0.3526 0.6335 0.3981; 0.4053 0.6405 0.6465; 0.3594 0.6394 0.8996; 0.3421 0.8957 0.1229; 0.4086 0.8867 0.3814; 0.3409 0.8943 0.6290; 0.4145 0.8926 0.8762; 0.6406 0.1146 0.1436; 0.5989 0.1181 0.3928; 0.6434 0.1332 0.6422; 0.6023 0.1191 0.8923; 0.5859 0.3609 0.1297; 0.6543 0.3629 0.3814; 0.5906 0.3789 0.6368; 0.6698 0.3594 0.8776; 0.6399 0.6155 0.1537; 0.6025 0.6189 0.4040; 0.6570 0.6340 0.6550; 0.6079 0.6185 0.9042; 0.5900 0.8620 0.1364; 0.6603 0.8622 0.3860; 0.5990 0.8833 0.6416; 0.6796 0.8688 0.8885; 0.8798 0.1420 0.1549; 0.8489 0.1180 0.4045; 0.8947 0.1295 0.6478; 0.8517 0.1259 0.8918; 0.8337 0.3946 0.1180; 0.9015 0.3745 0.3790; 0.8381 0.3861 0.6254; 0.9172 0.3976 0.8711; 0.8936 0.6322 0.1519; 0.8504 0.6207 0.4021; 0.9057 0.6204 0.6435; 0.8618 0.6566 0.8948; 0.8426 0.8800 0.1319; 0.9066 0.8735 0.3953; 0.8544 0.8754 0.6643"}}, "notes_on_the_results": {"doubts": ["In r²SCAN the band with the layers changing roles settled on another way than in r²SCAN+rVV10, so its top (49.8 meV per formula unit) isn't counted as this route's barrier."]}, "run_times": ["tighter r²SCAN+rVV10 relaxations of the phases in our DFT code, 6 runs (95 atoms): 53 to 131 s each on 8 vCPUs (AMD EPYC, Intel Xeon).", "one route's r²SCAN+rVV10 relaxations and elastic bands in our DFT code, with starts and steps from PET-MAD, 3 runs (95 atoms): 635 to 840 s each on 8 vCPUs (AMD EPYC).", "a search for paths with PET-MAD, and its r²SCAN+rVV10 saddles in our DFT code, 2 runs (95 atoms): 1,057 to 1,661 s each on 16 vCPUs (Intel Xeon).", "r²SCAN+rVV10 single points in our DFT code, with a search for lower electronic states and Bader charges (95 atoms): 6,635 s on 8 vCPUs (Intel Xeon).", "the phases, bands and saddle relaxed again in r²SCAN, in our DFT code, with steps from PET-MAD (95 atoms): 5,814 s on 8 vCPUs (Intel Xeon).", "tighter r²SCAN relaxations of the phases in our DFT code (95 atoms): 241 s on 8 vCPUs (AMD EPYC).", "r²SCAN single points in our DFT code, with a search for lower electronic states (95 atoms): 917 s on 8 vCPUs (AMD EPYC).", "the phases, bands and saddle relaxed again in PBEsol, in our DFT code, with steps from PET-MAD (95 atoms): 1,592 s on 8 vCPUs (Intel Xeon).", "tighter PBEsol relaxations of the phases in our DFT code (95 atoms): 739 s on 8 vCPUs (Intel Xeon).", "PBEsol single points in our DFT code, with a search for lower electronic states (95 atoms): 373 s on 8 vCPUs (Intel Xeon).", "the phases, bands and saddle relaxed again in LDA, in our DFT code, with steps from PET-MAD (95 atoms): 2,239 s on 8 vCPUs (Intel Xeon).", "tighter LDA relaxations of the phases in our DFT code (95 atoms): 215 s on 8 vCPUs (AMD EPYC).", "LDA single points in our DFT code, with a search for lower electronic states (95 atoms): 295 s on 8 vCPUs (AMD EPYC 9755).", "HSE06 single points in our DFT code, with a search for lower electronic states (95 atoms): 2,022 s on 16 vCPUs (AMD EPYC).", "r²SCAN+rVV10 single points in our DFT code, with a search for lower electronic states and Berry phases (95 atoms): 2,320 s on 8 vCPUs (Intel Xeon).", "r²SCAN single points in our DFT code, with a search for lower electronic states and Berry phases (95 atoms): 4,024 s on 8 vCPUs (Intel Xeon).", "PBEsol single points in our DFT code, with a search for lower electronic states and Berry phases (95 atoms): 356 s on 8 vCPUs (AMD EPYC).", "LDA single points in our DFT code, with a search for lower electronic states and Berry phases (95 atoms): 681 s on 8 vCPUs (AMD EPYC)."]}